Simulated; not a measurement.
{"formula": "GeSiTe3", "space_group": "P-31m", "property": "lattice thermal conductivity", "of": {"temperature_K": 600}, "method": {"name": "the phonons' Boltzmann equation with three-phonon, four-phonon and isotope scattering but none by electrons, and wave-like tunnelling between branches, on forces from r²SCAN+rVV10", "program": "The DFT code, phono3py 4.13 and FourPhonon 1.3, with our own scripts for the force constants", "known_error": "In our test on six metals, against the lattice's part in published calculations that have the electrons' scattering, three came within 15% and three were about 2 to 4 times too high, and four carbides and nitrides that we checked for their high values were 4 to 9 times too high."}, "notes": ["The crystal is taken as perfectly ordered, and any mixing of its elements on one kind of site, as in a solid solution, would usually lower the conductivity, and greatly if their masses differ widely.", "The conductivity is a mean over directions, for the perfect lattice as it is at 0 K, whether or not that survives to this temperature.", "The force constants were fitted to the forces in 96 randomly displaced supercells, without the long-range forces of Born charges, which need a gap.", "Across weak bonds the value is the least sure: in three layered crystals, other random supercells moved it by 11 to 24%, and the ratio of the best direction to the worst by up to 37%.", "The strongest bonds set the cubic forces' share, which says little of a loosely held atom.", "The carriers' medians are weighted by the heat that each mode carries, and that of the free path needn't be the product of the other two. These medians follow whichever modes still carry the heat, so more scattering can raise them.", "The carriers' speed along a direction is only its part that way, and the figures that name no direction are of the mean.", "Branches are counted from the lowest at each wavevector.", "The phonons' mesh has 1,089 wavevectors, and a listed mode's share of the heat is that of all its equivalent wavevectors together. The modes nearest Γ also stand for the longer waves that the mesh misses, so their shares, and those of the lowest frequencies, depend on the mesh.", "Tunnelling between branches is in the conductivity, and is left out of the shares of the heat and of the medians.", "The grains' walls are taken to scatter every phonon. The values by axis within one grain have the bulk crystal's tunnelling.", "The heat capacity and the diffusivity too are the vibrations' alone.", "The supercells' electrons are smeared by 0.2 eV, which weakens any anomaly that comes from the Fermi surface.", "Wavevectors q are in the reciprocal axes of the conventional cell.", "The values leave out spin–orbit coupling."], "caution": "Some of these results are doubtful; see the notes after them.", "structure": {"cell": {"a": 6.88, "c": 7.074}, "sites": [["Ge", "2c", "1/3", "2/3", 0], ["Si", "2e", 0, 0, 0.1633], ["Te", "6k", 0.3491, 0, 0.2659]], "relaxed_in": "r²SCAN+rVV10", "starting_structure": "a calculated one from the Open Quantum Materials Database"}, "values": {"conductivity_W_per_m_K": 1.2, "conductivity_by_axis_W_per_m_K": {"a": 1.5, "b": 1.5, "c": 0.54}, "isotopically_pure_conductivity_W_per_m_K": 1.2, "conductivity_in_100_nm_grains_W_per_m_K": 0.98, "conductivity_by_axis_within_one_100_nm_grain_W_per_m_K": {"a": 1.3, "b": 1.3, "c": 0.39}, "frequency_below_which_heat_is_carried_in_100_nm_grains_cm-1": {"50%": 37, "90%": 74}, "percent_of_heat_by_the_lowest_three_branches_in_100_nm_grains": 73, "lattice_thermal_diffusivity_mm2_per_s": 0.84, "isochoric_heat_capacity_MJ_per_m3_K": 1.41, "heat_carriers": {"median_free_path_nm": 15, "median_speed_km_per_s": 1.8, "median_lifetime_ps": 7.8, "percent_of_heat_capacity_that_carries_half_the_heat": 1.5}, "heat_carriers_along_the_best_direction": {"median_speed_km_per_s": 1.4, "median_lifetime_ps": 6.9, "percent_of_heat_capacity_that_carries_half_the_heat": 1.1}, "heat_carriers_along_the_worst_direction": {"median_speed_km_per_s": 1.2, "median_lifetime_ps": 18, "percent_of_heat_capacity_that_carries_half_the_heat": 0.19}, "frequency_below_which_heat_is_carried_cm-1": {"50%": 33, "90%": 71}, "percent_of_heat_by_frequency_cm-1": {"0 to 20": 25, "20 to 30": 20, "30 to 40": 21, "40 to 50": 10, "50 to 60": 7, "60 to 70": 6, "70 to 80": 4, "80 to 90": 2, "over 90": 4}, "percent_of_heat_by_branch": {"1": 25, "2": 24, "3": 28, "4": 6, "5": 2, "6": 4, "7 to 30": 11}, "modes_that_carry_the_most_heat": [{"branch": 3, "at": "q = (1/11, 0, 1/9)", "equivalent_wavevectors": 12, "frequency_cm-1": 21, "speed_km_per_s": 3.2, "lifetime_ps": 16, "percent_of_heat": 4.0}, {"branch": 3, "at": "q = (1/11, 0, 0)", "equivalent_wavevectors": 6, "frequency_cm-1": 19, "speed_km_per_s": 3.6, "lifetime_ps": 22, "percent_of_heat": 3.9}, {"branch": 2, "at": "q = (1/11, 0, 1/9)", "equivalent_wavevectors": 12, "frequency_cm-1": 12, "speed_km_per_s": 1.8, "lifetime_ps": 44, "percent_of_heat": 3.5}, {"branch": 1, "at": "q = (1/11, 0, 1/9)", "equivalent_wavevectors": 12, "frequency_cm-1": 12, "speed_km_per_s": 2.0, "lifetime_ps": 31, "percent_of_heat": 3.0}, {"branch": 2, "at": "q = (1/11, 0, 0)", "equivalent_wavevectors": 6, "frequency_cm-1": 11, "speed_km_per_s": 2.1, "lifetime_ps": 40, "percent_of_heat": 2.3}, {"branch": 3, "at": "q = (0, 0, 1/9)", "equivalent_wavevectors": 2, "frequency_cm-1": 13, "speed_km_per_s": 2.4, "lifetime_ps": 62, "percent_of_heat": 1.9}, {"branch": 3, "at": "q = (2/11, 0, 1/9)", "equivalent_wavevectors": 12, "frequency_cm-1": 37, "speed_km_per_s": 3.2, "lifetime_ps": 7.0, "percent_of_heat": 1.3}, {"branch": 1, "at": "q = (1/11, 0, 2/9)", "equivalent_wavevectors": 12, "frequency_cm-1": 16, "speed_km_per_s": 1.6, "lifetime_ps": 20, "percent_of_heat": 1.1}], "heat_capacity_weighted_anharmonic_linewidth_percent_of_frequency": 5.0, "that_linewidth_without_four_phonon_scattering_percent": 2.8, "cubic_forces_at_classical_thermal_displacements_percent_of_harmonic": 28, "four_phonon_percent_of_heat_carrying_phonons_scattering": 11, "tunnelling_percent_of_conductivity": 13}, "ground_state": {"method": "r²SCAN+rVV10", "program": "dft", "energy_above_hull_meV_per_atom": 10, "magnetic_order": "none"}, "notes_on_the_results": {"notes": ["Its phonons live so long that scattering by electrons, which is left out, may well dominate. So the conductivity may be several times too high, and fall too fast with temperature.", "In r²SCAN+rVV10 the crystal has no gap, or one of under 0.1 eV. Heat that electrons carry, which is most of a good metal's, is left out, and so is their scattering of phonons. In our test, InAs, InSb and black phosphorus, whose calculated gaps are under 0.1 eV, came within 13% of their measured conductivities. Cu, TiC and θ-TaN came within 15% of the lattice's part in published calculations that have that scattering, but W was 4 times as high. Al was about 2 to 3.5 times as high as published even without it. TiN, HfN, TaC and NbC, which were checked for their high values, were 4 to 9 times as high as published lattice parts.", "The conductivity would be 14% higher without four-phonon scattering, and 2% lower in the relaxation-time approximation.", "Our own correction for the longest sound waves, which phono3py's mesh samples poorly, gives 8% of the conductivity.", "Tunnelling isn't calculated again for the mean values without four-phonon scattering, with one isotope of each element and in grains, but is held at 0.16 W/(m K).", "By the fitted force constants, the lowest optical mode at Γ is 51 cm⁻¹, with 61% of its kinetic energy on Te and 39% on Ge; and the lowest mode of the waves that double the cell, at A, is 20 cm⁻¹, moving the atoms mostly perpendicular to c, with 77% of its kinetic energy on Te and 17% on Ge. Under 40 cm⁻¹ the fit can be off by tens of cm⁻¹, and can hide a weak instability.", "At 600 K its phonons are strongly damped. Heat then also shifts their frequencies, which is left out, and can change the value by a third or more.", "A separate calculation of its harmonic spectrum, by frozen waves, found no imaginary mode at its own wavevectors."]}, "run_times": {"this_property": ["Drawing of randomly displaced supercells: 1 s on 4 vCPUs (Intel Xeon).", "r²SCAN+rVV10 single point, 100 runs: from 12 s (30 atoms, 16 k-points) to 74 s (50 atoms, 36 k-points) on 16 vCPUs (AMD EPYC), summing to 55 min.", "phono3py and FourPhonon, phonon Boltzmann transport with three-phonon scattering and randomly sampled four-phonon processes, after a fit of force constants to given forces (10 atoms, 1,089 three-phonon q-points): 5.6 min on 16 vCPUs (AMD EPYC).", "Together these used 16 vCPU-hours."]}}